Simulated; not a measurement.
{"formula": "MgV4Ir5", "space_group": "P4/mmm", "property": "plasma frequency and Fermi velocity", "method": {"name": "r²SCAN", "program": "The DFT code and BoltzTraP2 26.3.1", "known_error": "In our tests on 28 metals, its plasma frequencies missed the measured ones by 13% in the median and were mostly too high, most of all in the magnets Fe and FeSn, at 1.7 and 2.6 times the measured."}, "notes": ["BoltzTraP2 interpolated the bands from 390 irreducible k-points. The sums over the Fermi surface are at 300 K, without spin–orbit coupling. The plasma frequency is Drude's, unscreened. All electrons are taken to have one mean free path λ, which isn't calculated. Correlations that make electrons heavier are left out.", "These are the figures of the magnetic order that is given, and can change much with that order.", "The remaining notes are on the crystal's structure and ground state.", "r²SCAN can give a metal moments that are too large, or that the real one lacks, and can choose the wrong order."], "caution": "The crystal's structure or ground state is in some doubt; see the notes after the results.", "structure": {"cell": {"a": 2.806, "c": 17.842}, "sites": [["Mg", "1a", 0, 0, 0], ["V", "2g", 0, 0, 0.1997], ["V", "2g", 0, 0, 0.4003], ["Ir", "1d", 0.5, 0.5, 0.5], ["Ir", "2h", 0.5, 0.5, 0.1091], ["Ir", "2h", 0.5, 0.5, 0.3024]], "relaxed_in": "r²SCAN", "starting_structure": "a calculated one from the Alexandria database"}, "values": {"plasma_frequency_eV": 5.22, "rms_fermi_velocity_1e5_m_per_s": 4.65, "resistivity_times_mean_free_path_1e-16_ohm_m2": 9.17, "lowest_plasma_frequency_eV": 4.11, "highest_plasma_frequency_eV": 5.69, "resistivity_times_mean_free_path_along_best_axis_1e-16_ohm_m2": 7.7, "resistivity_times_mean_free_path_along_worst_axis_1e-16_ohm_m2": 14.8, "spin_polarisation_of_current_percent": -1}, "ground_state": {"method": "r²SCAN", "program": "dft", "energy_above_hull_meV_per_atom": 40, "magnetic_order": "ferrimagnetic", "kind_of_order_is_decided_in_this_method": false}, "notes_on_the_results": {"notes": ["The plasma frequency is 5.69 eV in the ab plane and 4.11 along c, with a root mean square of 5.22.", "The resistivity times λ is 7.70 × 10⁻¹⁶ Ω m² in the ab plane and 14.8 along c, with a harmonic mean of 9.17.", "The mean plasma frequency is 3.67 eV for the majority spin and 3.71 eV for the minority spin, which add in squares. In these sums the two spins have 0.36 and 0.31 states per eV and atom, with root-mean-square velocities of 4.47 and 4.86 × 10⁵ m/s. With one relaxation time, the current's spin polarisation is 1%, in favour of the minority spin.", "The remaining notes are on the crystal's structure and ground state.", "The magnetic order is undecided, since the lowest states are too close to rank with confidence."]}, "run_times": {"this_property": ["r²SCAN single point with band energies, 5 runs (10 atoms, 1,024 k-points, spin-polarised): from 34 s (bands at 77 k-points) to 59 s (bands at 320 k-points) on 16 vCPUs (AMD EPYC), summing to 3.9 min.", "BoltzTraP2, band interpolation and Boltzmann transport, 3 runs (10 atoms, 29 bands): from 20 s (77 irreducible k-points) to 28 s (390 irreducible k-points) on 4 vCPUs (AMD EPYC), summing to 71 s.", "Together these used 67 vCPU-minutes."]}}